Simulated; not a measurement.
{"formula": "BiInO3", "space_group": "C2/c", "property": "elastic stiffness", "method": {"name": "r²SCAN, from the stresses under strains of about 1% with the atoms relaxed, at 0 K", "program": "dft", "known_error": "In our tests of r²SCAN on semiconductors and insulators without moments, the bulk modulus was typically 6% from the measured one (167 crystals), and the shear modulus 4%, mostly too high (57)."}, "notes": ["The constants are the independent ones, in Voigt's notation, with x along a and y in the plane of a and b.", "The first three moduli are a polycrystal's, as Hill's means of Reuss's and Voigt's bounds, and they give the sound speeds and the Debye temperature. The hydrostatic bulk modulus is a single crystal's, in the limit of zero pressure. The minimum conductivity is Cahill's estimate of what vibrations alone would carry in the same solid fully disordered, at high temperature, and isn't the crystal's.", "An elastically stable crystal can still have unstable vibrations.", "The values leave out spin–orbit coupling.", "The remaining notes are on the crystal's structure and ground state.", "With spin–orbit coupling a gap in r²SCAN is usually too narrow, so it needn't be nearer the real one than the gap without."], "structure": {"cell": {"a": 10.071, "b": 5.975, "c": 10.284, "beta": 108.75}, "sites": [["Bi", "8f", 0.1358, 0.1796, 0.6345], ["In", "4c", 0.25, 0.25, 0], ["In", "4e", 0, 0.2477, 0.25], ["O", "8f", 0.0799, 0.1714, 0.081], ["O", "8f", 0.1489, 0.0361, 0.8307], ["O", "8f", 0.1651, 0.4586, 0.3674]], "relaxed_in": "r²SCAN", "starting_structure": "a calculated one from the Alexandria database"}, "values": {"bulk_modulus_GPa": 85.7, "shear_modulus_GPa": 44.6, "young_modulus_GPa": 114, "poisson_ratio": 0.28, "elastically_stable": true, "elastic_constants_GPa": {"C11": 153, "C12": 39.2, "C13": 76.9, "C22": 117, "C23": 52.8, "C33": 197, "C44": 35.1, "C55": 47.6, "C66": 45.7, "C15": 10.0, "C25": 2.6, "C35": -3.1, "C46": 4.4}, "density_g_per_cm3": 8.43, "hydrostatic_bulk_modulus_GPa": 81.8, "bulk_modulus_bounds_GPa": [81.8, 89.5], "shear_modulus_bounds_GPa": [43.5, 45.6], "universal_anisotropy_index": 0.33, "bulk_over_shear_modulus": 1.92, "young_moduli_along_x_y_z_GPa": [118, 100, 147], "linear_compressibilities_along_x_y_z_per_TPa": [4.08, 6.41, 1.75], "longitudinal_sound_speed_km_per_s": 4.15, "transverse_sound_speed_km_per_s": 2.3, "mean_sound_speed_km_per_s": 2.56, "debye_temperature_K": 312, "minimum_lattice_thermal_conductivity_W_per_m_K": 0.81}, "ground_state": {"method": "r²SCAN", "program": "dft", "energy_above_hull_meV_per_atom": 30, "magnetic_order": "none"}, "notes_on_the_results": {"notes": ["The remaining notes are on the crystal's structure and ground state.", "The crystal's relaxation began in space group Cc with 20 atoms in the primitive cell, and ended within 0.03 Å of the higher symmetry of space group C2/c.", "Without spin–orbit coupling, a wide gap in r²SCAN of an oxide of Bi is typically within about 10% of the measured edge of absorption."]}, "run_times": {"this_property": ["r²SCAN relaxation in a fixed cell for the elastic constants, 9 runs (20 atoms, 64 k-points): from 5 s (1 step) to 30 s (6 steps) on 16 vCPUs (AMD EPYC), summing to 3.2 min."]}}